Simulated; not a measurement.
{"formula": "CsRb2OsO4", "space_group": "I-4m2", "property": "relaxed structure and formation energy", "method": {"name": "r²SCAN", "program": "dft", "known_error": "On oxides and halides in our tests, it missed measured formation enthalpies by 0.07 eV per atom and volumes by 1% on average. Its competing phases and elements may have used any of our builds. Put on one zero, their energies agreed within 0.13 meV per atom in nine of ten, but about one magnetic run in fifty ended in another state."}, "notes": ["A learned potential took the relaxation's first steps, and DFT finished it. No distortion of lower symmetry was looked for, except any that an order of spins or orbitals brings, so the crystal may be unstable against one.", "The values with spin–orbit coupling rest on a further run, with no atom moved and the spins started along c. All the others leave it out.", "The hull is built from a list of measured and predicted phases of these elements, in the same method. Most of those were relaxed by a learned potential and then loosely by DFT, which in a few left the potential's cell as it was.", "In our tests the cohesive energies of 22 transition metals missed by 0.4 eV per atom on average, and a compound carries its elements' errors in proportion.", "A label such as Rb1 counts that element's sites, in the structure's order.", "The formation energy is relative to bcc Cs, bcc Rb, hcp Os and O₂ molecules.", "Our list of phases has no other structure of this formula, so none was compared.", "Its gap is called direct or indirect in the zone of the magnetic cell, which is twice as large as the crystal's primitive cell and folds its bands.", "The magnetic orders were compared without spin–orbit coupling, which is strong on Os, and can change which is lowest.", "r²SCAN can choose the wrong magnetic order, or give one to a crystal that really has none."], "caution": "Some of these results are doubtful; see the notes after them.", "structure": {"cell": {"a": 6.616, "c": 7.753}, "sites": [["Cs", "2a", 0, 0, 0], ["Rb", "2b", 0, 0, 0.5], ["Rb", "2c", 0, 0.5, 0.25], ["Os", "2d", 0, 0.5, 0.75], ["O", "8h", 0.3035, 0.8035, 0.25]], "relaxed_in": "r²SCAN", "before_relaxation": {"source": "a calculated one from the Alexandria database", "space_group": "I-4m2", "cell": {"a": 6.7, "c": 7.923}, "sites": [["Cs", "2a", 0, 0, 0], ["Rb", "2b", 0, 0, 0.5], ["Rb", "2c", 0, 0.5, 0.25], ["Os", "2d", 0, 0.5, 0.75], ["O", "8h", 0.3036, 0.8036, 0.25]]}}, "values": {"formation_energy_eV_per_atom": -1.494, "energy_above_hull_meV_per_atom": 6, "cohesive_energy_eV_per_atom": 4.2, "band_gap_eV": 0.41, "gap_is_direct": true, "least_direct_gap_eV": 0.41, "density_g_per_cm3": 5.46, "volume_Å3_per_atom": 21.21, "magnetic_order": "antiferromagnetic", "kind_of_order_is_decided_in_this_method": false, "net_moment_μB_per_formula_unit": 0.0, "formation_energy_with_spin_orbit_eV_per_atom": -1.496, "band_gap_with_spin_orbit_eV": 0.42, "dimensions_of_bonding": 3, "is_polar": false, "nearest_neighbours_Å": {"Os–O": 1.84, "Rb–O": 2.84, "Cs–O": 3.08}, "neighbours": {"Cs": "8 O at 3.08 Å", "Rb1": "8 O at 3.08 Å", "Rb2": "4 O at 2.84 Å [RbO₄ square]", "Os": "4 O at 1.84 Å [OsO₄ square]", "O": "1 Os at 1.84 Å, 3 Rb (1 at 2.84 and 2 at 3.08 Å) and 2 Cs at 3.08 Å"}, "shortest_distances_of_other_pairs_Å": {"Cs–Rb": 3.83, "Cs–Os": 3.83, "Rb–Rb": 3.83, "Rb–Os": 3.83}, "lowest_mixture_of_other_formulas": [{"formula": "Rb4OsO5", "space_group": "P-1", "share_of_atoms": 0.625, "formation_energy_eV_per_atom": -1.523, "structure_is_by_analogy": true}, {"formula": "Cs3OsO5", "space_group": "Cmcm", "share_of_atoms": 0.188, "formation_energy_eV_per_atom": -1.586, "structure_is_by_analogy": true}, {"formula": "Cs3OsO4", "space_group": "I4/mmm", "share_of_atoms": 0.167, "formation_energy_eV_per_atom": -1.499, "structure_is_from": "Alexandria"}, {"formula": "Os", "share_of_atoms": 0.021}], "energy_above_that_mixture_meV_per_atom": 6}, "notes_on_the_results": {"notes": ["The magnetic order is undecided, since the lowest states are too close to rank with confidence.", "The gap depends on the order: in r²SCAN and on the same k-points, another state, with a net moment of 1.0 μB per formula unit, has a gap that is 0.12 eV narrower.", "A distortion to a lower symmetry strains the crystal by up to 0.8% and shifts atoms by up to 0.03 Å, which is averaged out in the structure that is given. Before that averaging, Os has 4 O (2 at 1.80 and 2 at 1.88 Å).", "Without a U, the gap in r²SCAN of a compound with moments on an open d shell can be several times too narrow."]}, "run_times": {"relaxation_and_ground_state": ["The learned potential PET-MAD, first guess at the structure, which DFT may not use (8 atoms): 12 s on 4 vCPUs (Intel Xeon).", "r²SCAN single point, 9 runs (spin-polarised): from 12 s (8 atoms, 4×4×4 k-mesh, light settings) to 71 s (8 atoms, 8×8×8 k-mesh) on 4 vCPUs, summing to 4.6 min.", "r²SCAN relaxation (8 atoms, 6×6×6 k-mesh, spin-polarised, 5 steps): 42 s on 16 vCPUs (Intel Xeon).", "r²SCAN single point, 8 runs (light settings): from 8 s (8 atoms, 5×5×5 k-mesh) to 28 s (16 atoms, 64 k-points, spin-polarised) on 4 vCPUs, summing to 2.4 min.", "r²SCAN single point, 4 runs (spin-polarised): from 10 s to 28 s (both of those: 16 atoms, 108 k-points) on 16 vCPUs, summing to 80 s.", "r²SCAN relaxation, 3 runs (spin-polarised): from 12 s (8 atoms, 6×6×6 k-mesh, 2 steps) to 29 s (16 atoms, 64 k-points, 5 steps) on 16 vCPUs (Intel Xeon), summing to 63 s.", "r²SCAN single point with band energies, 2 runs (16 atoms, 108 k-points, spin-polarised): 16 s (bands at 11 k-points) and 88 s (bands at 92 k-points) on 16 vCPUs (Intel Xeon).", "r²SCAN single point with band energies (16 atoms, 32 k-points, bands at 12 k-points, spin-polarised): 28 s on 4 vCPUs (Intel Xeon).", "r²SCAN+SOC single point with band energies (16 atoms, 32 k-points, bands at 12 k-points): 13 s on 16 vCPUs (AMD EPYC).", "Together these used 1.9 vCPU-hours."]}}